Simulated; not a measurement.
{"formula": "Ca2CrSbO6", "space_group": "P2_1/c", "property": "dielectric response", "method": {"name": "r²SCAN+U (U = 1 eV on Cr) finite displacements for the vibrations and the Born charges, by forces and Berry phases, and HSE06 perturbation theory for the electronic permittivity, at 0 K, in its magnetic order", "program": "dft", "known_error": "In our tests of this method on magnetic insulators in which HSE06 gave a value, most of them with a U, the electronic permittivity was typically 5% from the measured one (12 crystals, whose mean errors reached 10%), and the static one typically 7% (15, many measured at room temperature, whose mean errors reached 21%)."}, "notes": ["Perturbation theory here doesn't take r²SCAN with spin, so the electronic permittivity is HSE06's, on the same structure.", "The indices and the reflectance, at normal incidence, hold well below the gap and above the vibrations, and the polarisability is by Clausius and Mossotti's relation. A single permittivity is a mean over directions, and the single index and the reflectance follow from the mean electronic permittivity. The principal indices are listed lowest first, and the birefringence is their spread.", "Tensors have x along a and y in the plane of a and b, and a Born tensor is that of the atom at its site's listed position, with a row for each direction of the field. An element's sites are numbered in the structure's order.", "The listed frequencies are harmonic, at Γ and transverse, with each degenerate set given once. Stability away from Γ wasn't calculated.", "The values leave out spin–orbit coupling.", "The remaining notes are on the crystal's structure and ground state.", "In our tests on oxides, the gap in r²SCAN with a U missed measured ones by 0.5 eV on average, and was about as often too wide as too narrow.", "r²SCAN+U can choose the wrong magnetic order, or give one to a crystal that really has none."], "values": {"static_permittivity": 14.1, "electronic_permittivity": 4.0, "ionic_permittivity": 10.1, "refractive_index": 2.0, "principal_refractive_indices": [1.996, 2.001, 2.004], "birefringence": 0.008, "reflectance_below_the_gap": 0.111, "electronic_polarisability_Å3_per_formula_unit": 13.7, "static_permittivity_tensor": [[13.2, 0, 0.1], [0, 13.4, 0], [0.1, 0, 15.5]], "electronic_permittivity_tensor": [[4.0, 0, 0.01], [0, 4.02, 0], [0.01, 0, 3.99]], "born_charges_e": [{"site": "Ca", "mean": 2.45, "tensor": [[2.49, 0.12, 0], [0.16, 2.45, -0.02], [-0.01, -0.01, 2.41]]}, {"site": "Cr", "mean": 3.49, "tensor": [[3.46, 0.28, -0.4], [-0.22, 3.53, 0.06], [0.35, 0.15, 3.48]]}, {"site": "Sb", "mean": 5.16, "tensor": [[5.13, 0.35, 0.54], [-0.31, 5.2, -0.04], [-0.42, -0.17, 5.14]]}, {"site": "O1", "mean": -2.25, "tensor": [[-2.42, 0.77, 0.04], [0.81, -2.64, -0.11], [0.06, -0.1, -1.7]]}, {"site": "O2", "mean": -2.26, "tensor": [[-2.53, -0.81, -0.01], [-0.8, -2.53, -0.04], [0.05, -0.03, -1.71]]}, {"site": "O3", "mean": -2.26, "tensor": [[-1.83, 0.05, -0.1], [0.13, -1.64, -0.03], [-0.07, -0.01, -3.31]]}], "infrared_active_frequencies_cm-1": [121, 139, 168, 181, 194, 195, 199, 217, 233, 258, 261, 287, 289, 298, 310, 330, 333, 333, 344, 350, 396, 403, 409, 420, 434, 457, 519, 606, 613, 615, 626, 630, 636], "permittivity_that_each_adds": [0.07, 0.37, 0.09, 0.62, 0.21, 0.01, 1.09, 0.91, 0.46, 0.02, 0.0, 0.5, 0.19, 0.66, 0.06, 0.12, 0.18, 0.22, 1.06, 0.3, 0.01, 0.26, 0.7, 0.79, 0.01, 0.01, 0.06, 0.0, 0.28, 0.13, 0.0, 0.37, 0.29], "other_optical_frequencies_cm-1": [164, 179, 186, 197, 198, 218, 230, 250, 266, 280, 319, 355, 357, 391, 437, 455, 461, 486, 578, 582, 583, 722, 736, 753], "highest_polar_longitudinal_frequency_cm-1": 766}, "structure": {"cell": {"a": 5.404, "b": 5.518, "c": 9.386, "beta": 124.93}, "sites": [["Ca", "4e", 0.2376, 0.0485, 0.7493], ["Cr", "2a", 0, 0, 0], ["Sb", "2d", 0.5, 0, 0.5], ["O", "4e", 0.1593, 0.2044, 0.4542], ["O", "4e", 0.2506, 0.7074, 0.4528], ["O", "4e", 0.3403, 0.0266, 0.251]], "relaxed_in": "r²SCAN+U (U = 1 eV on Cr)", "starting_structure": "a calculated one from the Open Quantum Materials Database"}, "ground_state": {"method": "r²SCAN+U", "program": "dft", "energy_above_hull_meV_per_atom": 0, "magnetic_order": "ferromagnetic"}, "notes_on_the_results": {"notes": ["Of the 10.1 that the ions add to the mean permittivity, 1.09 comes from the vibration at 199 cm⁻¹ (kinetic energy 58% Ca, 18% Sb, 14% Cr and 11% O), 1.06 from that at 344 cm⁻¹ (45% O and 41% Cr) and 0.91 from that at 217 cm⁻¹ (56% Ca and 28% O). The lowest vibration that adds 0.1 or more is at 139 cm⁻¹ (55% Sb, 24% O and 18% Ca), and adds 0.37. The polar vibrations' mean frequency, weighted by what each adds and taken over inverse squares, is 259 cm⁻¹.", "The lowest optical vibration's kinetic energy is 44% Sb, 26% O and 25% Ca, and the highest one's 100% O.", "The structure's symmetry forbids piezoelectricity.", "For comparison, the crystal was relaxed again and calculated wholly in PBEsol, with a U of 2.8 eV on Cr. Its volume there is 0.5% smaller. That gives a mean electronic permittivity of 4.84 and a static one of 15.4, with the lowest vibration at 113 cm⁻¹. That relaxation, and any run in PBEsol with phonons or Berry phases, count in this record's times, but not in its values.", "The remaining notes are on the crystal's structure and ground state.", "The gap depends on the magnetic order: on the k-points of the final runs in r²SCAN+U, an order with opposed spins at +2.5 meV per Cr has a gap about 0.3 eV wider than the given order's."]}, "run_times": {"this_property": ["r²SCAN+U finite-difference Γ-point phonons with their ground state (20 atoms, 72 k-points, spin-polarised): 12 min on 16 vCPUs (AMD EPYC).", "r²SCAN+U single point with Berry-phase polarisation, 31 runs (20 atoms, 144 k-points, spin-polarised): 53 s to 3.2 min each on 16 vCPUs, summing to 58 min.", "HSE06 single point (20 atoms, 24 k-points, spin-polarised): 36 s on 16 vCPUs (AMD EPYC).", "HSE06 DFPT permittivity and Born charges with their ground state (20 atoms, 24 k-points, spin-polarised): 15 min on 32 vCPUs (AMD EPYC).", "PBEsol+U single point (20 atoms, 36 k-points, spin-polarised): 13 s on 4 vCPUs (AMD EPYC).", "PBEsol+U single point (20 atoms, 200 k-points, spin-polarised): 13 s on 16 vCPUs (AMD EPYC).", "PBEsol+U relaxation (20 atoms, 36 k-points, spin-polarised, 5 steps): 11 s on 16 vCPUs (AMD EPYC).", "PBEsol+U single point with band energies, 2 runs (20 atoms, 200 k-points, spin-polarised): 19 s (bands at 35 k-points) and 28 s (bands at 97 k-points) on 16 vCPUs (AMD EPYC).", "PBEsol+U DFPT Γ-point phonons, permittivity and Born charges with their ground state (20 atoms, 72 k-points, 288-point k-mesh for the field's response in a reduced basis, spin-polarised): 14 min on 16 vCPUs (AMD EPYC).", "Together these used 31 vCPU-hours."]}}